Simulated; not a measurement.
{"formula": "Cu3AsSeS3", "space_group": "Cm", "property": "electric field gradients and quadrupole couplings", "method": {"name": "r²SCAN", "program": "dft", "known_error": "In our tests on 74 crystals, 83 quadrupole couplings of various elements lay typically 10% from the measured ones, and within 25% four times in five, though small ones can be far off."}, "notes": ["The gradients are for atoms at rest. Vzz is the tensor's principal value of largest size. A coupling is the size of eQVzz/h, for the isotope's tabulated quadrupole moment Q (Stone, IAEA, INDC(NDS)-0833, 2021). A site's number counts its element's sites in the structure's order.", "The remaining notes are on the crystal's structure and ground state.", "r²SCAN puts Cu's and Ag's filled d levels too high, so such a compound's gap is typically 0.6 to 1.1 eV too narrow, and can close."], "caution": "Some of these results are doubtful; see the notes after them.", "structure": {"cell": {"a": 7.575, "b": 7.509, "c": 6.509, "beta": 125.25}, "sites": [["Cu", "2a", 0, 0, 0], ["Cu", "4b", 0.0046, 0.2646, 0.5262], ["As", "2a", 0.4894, 0, 0.0105], ["Se", "2a", 0.8767, 0, 0.2711], ["S", "2a", 0.3696, 0, 0.26], ["S", "4b", 0.3698, 0.2468, 0.7586]], "relaxed_in": "r²SCAN", "starting_structure": "a calculated one from the Open Quantum Materials Database"}, "values": {"sites": {"Cu1": {"Vzz_1e21_V_per_m2": 3.76, "asymmetry": 0.12, "Vzz_axis": "at 62° to its shortest bond (to S)", "isotope": "63Cu", "quadrupole_coupling_size_MHz": 20.0, "highest_NQR_line_MHz": 10.0}, "Cu2": {"Vzz_1e21_V_per_m2": -1.97, "asymmetry": 0.88, "Vzz_axis": "at 41° to its shortest bond (to S)", "isotope": "63Cu", "quadrupole_coupling_size_MHz": 10.5, "highest_NQR_line_MHz": 5.89}, "As": {"Vzz_1e21_V_per_m2": -2.11, "asymmetry": 0.29, "isotope": "75As", "quadrupole_coupling_size_MHz": 15.9, "highest_NQR_line_MHz": 8.06}, "Se": {"Vzz_1e21_V_per_m2": 44.6, "asymmetry": 0.08}, "S1": {"Vzz_1e21_V_per_m2": 18.3, "asymmetry": 0.17, "isotope": "33S", "quadrupole_coupling_size_MHz": 30.8, "highest_NQR_line_MHz": 15.5}, "S2": {"Vzz_1e21_V_per_m2": 18.1, "asymmetry": 0.03, "isotope": "33S", "quadrupole_coupling_size_MHz": 30.3, "highest_NQR_line_MHz": 15.2}}}, "ground_state": {"method": "r²SCAN", "program": "dft", "energy_above_hull_meV_per_atom": 33, "magnetic_order": "none"}, "notes_on_the_results": {"notes": ["By Löwdin's projections, Cu1's d orbitals hold 9.76 electrons, and dxy + dx²−y² − (dxz + dyz)/2 − dz² is +0.04, with z along the axis of Vzz; Cu2's d orbitals hold 9.75 electrons, and dxy + dx²−y² − (dxz + dyz)/2 − dz² is −0.02, with z along the axis of Vzz. These counts move charge from anions to cations, so they compare only between sites with like neighbours, and to about 0.03 electron. A positive imbalance makes Vzz more positive, but uneven p orbitals, which aren't counted, often outweigh it.", "At As, Se, S1 and S2, a coarser mesh of k-points may change the gradient by up to a quarter, or by 0.04 × 10²¹ V/m² where it is small.", "Where the asymmetry is near 1, Vzz's sign and axis say little."]}, "run_times": {"this_property": ["r²SCAN single point with electric field gradients, 2 runs (8 atoms): 21 s (1,200 k-points) and 60 s (2,873 k-points) on 16 vCPUs (AMD EPYC).", "r²SCAN single point (8 atoms, 600 k-points): 23 s on 16 vCPUs (AMD EPYC).", "Together these used 28 vCPU-minutes."]}}